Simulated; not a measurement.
{"formula": "MgMn4O4F6", "space_group": "P1", "property": "electric field gradients and quadrupole couplings", "method": {"name": "r²SCAN+U (U = 1.7 eV on Mn)", "program": "dft", "known_error": "In our tests on 74 crystals, none a known magnet or with a U, 83 quadrupole couplings lay typically 10% from the measured ones, but small ones can be far off, and in four salts with nearly degenerate d orbitals Fe's Mössbauer splittings were mostly 1.6 to 3 times too large."}, "notes": ["The gradients are for atoms at rest. Vzz is the tensor's principal value of largest size. A coupling is the size of eQVzz/h, for the isotope's tabulated quadrupole moment Q (Stone, IAEA, INDC(NDS)-0833, 2021). A site's number counts its element's sites in the structure's order.", "The gradients are those of the magnetic state, whose order, uneven filling of the orbitals or slight distortion can give a site a gradient or an asymmetry that the structure's symmetry forbids. Where it makes a site's atoms differ, the largest is given. An NQR line leaves out the hyperfine field of that order, which would split it.", "The remaining notes are on the crystal's structure and ground state.", "In our tests on five chlorides and bromides, the gap in r²SCAN with a U was up to 1.5 eV too narrow. We have tested no fluoride, whose gap may be several eV too narrow.", "r²SCAN+U can choose the wrong magnetic order, or give one to a crystal that really has none."], "caution": "Some of these results are doubtful; see the notes after them.", "values": {"sites": {"Mg": {"Vzz_1e21_V_per_m2": 1.38, "asymmetry": 0.26, "isotope": "25Mg", "quadrupole_coupling_size_MHz": 6.63, "highest_NQR_line_MHz": 1.96}, "Mn1": {"Vzz_1e21_V_per_m2": -3.11, "asymmetry": 0.92, "Vzz_axis": "towards a neighbouring F", "isotope": "55Mn", "quadrupole_coupling_size_MHz": 24.8, "highest_NQR_line_MHz": 6.65}, "Mn2": {"Vzz_1e21_V_per_m2": -3.44, "asymmetry": 0.55, "Vzz_axis": "towards a neighbouring F", "isotope": "55Mn", "quadrupole_coupling_size_MHz": 27.4, "highest_NQR_line_MHz": 7.81}, "Mn3": {"Vzz_1e21_V_per_m2": 3.59, "asymmetry": 0.68, "Vzz_axis": "at 41° to its shortest bond (to O)", "isotope": "55Mn", "quadrupole_coupling_size_MHz": 28.7, "highest_NQR_line_MHz": 8.0}, "Mn4": {"Vzz_1e21_V_per_m2": -4.69, "asymmetry": 0.6, "Vzz_axis": "towards a neighbouring F", "isotope": "55Mn", "quadrupole_coupling_size_MHz": 37.4, "highest_NQR_line_MHz": 10.6}, "O1": {"Vzz_1e21_V_per_m2": -8.59, "asymmetry": 0.12, "isotope": "17O", "quadrupole_coupling_size_MHz": 5.31, "highest_NQR_line_MHz": 1.59}, "O2": {"Vzz_1e21_V_per_m2": -7.4, "asymmetry": 0.52, "isotope": "17O", "quadrupole_coupling_size_MHz": 4.58, "highest_NQR_line_MHz": 1.31}, "O3": {"Vzz_1e21_V_per_m2": -9.02, "asymmetry": 0.29, "isotope": "17O", "quadrupole_coupling_size_MHz": 5.58, "highest_NQR_line_MHz": 1.65}, "O4": {"Vzz_1e21_V_per_m2": -5.24, "asymmetry": 0.46, "isotope": "17O", "quadrupole_coupling_size_MHz": 3.24, "highest_NQR_line_MHz": 0.937}, "F1": {"Vzz_1e21_V_per_m2": 8.32, "asymmetry": 0.82}, "F2": {"Vzz_1e21_V_per_m2": 8.37, "asymmetry": 0.65}, "F3": {"Vzz_1e21_V_per_m2": -6.51, "asymmetry": 0.73}, "F4": {"Vzz_1e21_V_per_m2": 8.63, "asymmetry": 0.25}, "F5": {"Vzz_1e21_V_per_m2": 7.43, "asymmetry": 0.91}, "F6": {"Vzz_1e21_V_per_m2": 6.49, "asymmetry": 0.61}}}, "structure": {"cell": {"a": 4.977, "b": 5.905, "c": 6.784, "alpha": 72.93, "beta": 89.76, "gamma": 65.77}, "sites": [["Mg", "1a", 0, 0, 0], ["Mn", "1a", 0.2578, 0.4744, 0.9819], ["Mn", "1a", 0.3041, 0.4803, 0.4841], ["Mn", "1a", 0.6622, 0.6992, 0.2426], ["Mn", "1a", 0.6842, 0.7319, 0.7242], ["O", "1a", 0.0923, 0.5078, 0.7215], ["O", "1a", 0.4051, 0.5473, 0.2059], ["O", "1a", 0.5215, 0.6772, 0.5013], ["O", "1a", 0.8516, 0.7154, 0.9873], ["F", "1a", 0.0512, 0.3588, 0.3924], ["F", "1a", 0.2827, 0.8577, 0.8132], ["F", "1a", 0.2929, 0.0941, 0.0959], ["F", "1a", 0.622, 0.1072, 0.6168], ["F", "1a", 0.6622, 0.3347, 0.9146], ["F", "1a", 0.8779, 0.8903, 0.2832]], "relaxed_in": "r²SCAN+U (U = 1.7 eV on Mn)", "starting_structure": "a calculated one from the Materials Project"}, "ground_state": {"method": "r²SCAN+U", "program": "dft", "energy_above_hull_meV_per_atom": 75, "magnetic_order": "ferrimagnetic"}, "notes_on_the_results": {"notes": ["By Löwdin's projections, Mn2's d orbitals hold 4.97 electrons, and dxy + dx²−y² − (dxz + dyz)/2 − dz² is −0.43, with z along the axis of Vzz; Mn3's d orbitals hold 4.98 electrons, and dxy + dx²−y² − (dxz + dyz)/2 − dz² is +0.23, with z along the axis of Vzz; Mn4's d orbitals hold 4.96 electrons, and dxy + dx²−y² − (dxz + dyz)/2 − dz² is −0.37, with z along the axis of Vzz. These counts move charge from anions to cations, so they compare only between sites with like neighbours, and to about 0.03 electron. A positive imbalance makes Vzz more positive, but uneven p orbitals, which aren't counted, often outweigh it.", "Where the asymmetry is near 1, Vzz's sign and axis say little.", "The remaining notes are on the crystal's structure and ground state.", "Learned potentials relaxed some other structures of this formula and put them higher, and DFT didn't calculate them, so one may still be lower.", "Its opposed Mn moments are equal, as in an antiferromagnet, and it counts as ferrimagnetic only because no symmetry relates their sites.", "The electrons with a U may settle in several states, and this is the lowest that a search found in this cell."]}, "run_times": {"this_property": ["r²SCAN+U single point with electric field gradients (15 atoms, 280 k-points, spin-polarised): 62 s on 16 vCPUs (AMD EPYC).", "r²SCAN+U single point (15 atoms, 280 k-points, spin-polarised): 97 s on 16 vCPUs (AMD EPYC).", "Together these used 42 vCPU-minutes."]}}